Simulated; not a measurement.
{"formula": "K4AuO4", "space_group": "I4/m", "property": "orbital make-up of the electronic states", "method": {"name": "r²SCAN, with Löwdin's projections of the states", "program": "our DFT code", "known_error": "In our tests on 61 crystals, our DFT code and VASP agreed within 0.05 eV on a centre and 1 point on a share nine times in ten, but another choice of orbitals often changes a share by 10 to 60% of itself, and typically moves a centre by 0.1 eV, or by 0.3 for an early metal's d and 0.7 for a metal's p."}, "notes": ["Our DFT code projects the states on free atoms' orbitals, made orthogonal by Löwdin's method, and our own script averages over energy, so counts and shares are approximate.", "A shell's centre is the mean energy of the middle 80% of its filled states, over all its element's atoms, and its marks are the means around their 10% and 90% points. Its count includes its share of the bonds, so a formally empty shell has one too.", "What a shell has below the lowest energy that is counted, as in the 2s bands of N, O and F, is left out, so its count can be short.", "Energies are from the valence-band top, and states are counted down to −12 eV, or −17 for K 3p. A shell may have gaps between its marks, so its centre is a mean and needn't be a level. Weight in a distant band can pull a mark far out, and the centre too.", "The shares of the highest filled and the lowest empty state are means over any states that are degenerate with them. Those within 0.3 eV can differ, since a flatter band nearby can outweigh that state.", "The rest of the states lies in shells that aren't named, such as most elements' outer s, or in no orbital, as between the atoms. Most metals' empty p shells aren't projected on, so their neighbours' counts and shares take in part of that weight.", "These states are calculated without spin–orbit coupling, which would split Au 5d, and could mix or swap the make-up of the band edges.", "The remaining notes are on the crystal's structure and ground state.", "The ground state's two gaps alone don't show whether spin–orbit coupling has inverted the bands.", "r²SCAN can choose the wrong magnetic order, or give one to a crystal that really has none."], "caution": "The crystal's structure or ground state is in some doubt; see the notes after the results.", "values": {"filled_shells": {"K 3p": {"electrons_per_atom": 5.9, "centre_eV": -12.79, "lower_mark_eV": -13.1, "upper_mark_eV": -12.6}, "Au 5d": {"electrons_per_atom": 8.5, "centre_eV": -4.89, "lower_mark_eV": -6.0, "upper_mark_eV": -1.8}, "O 2p": {"electrons_per_atom": 5.1, "centre_eV": -1.59, "lower_mark_eV": -4.6, "upper_mark_eV": -0.3}}, "shares_within_0.3_eV_of_the_valence_band_top_percent": {"O 2p": 86, "Au 5d": 11, "the rest": 4}, "shares_within_0.3_eV_of_the_conduction_band_bottom_percent": {"O 2p": 72, "Au 5d": 22, "the rest": 6}, "shares_of_the_highest_filled_state_percent": {"O 2p": 82, "Au 5d": 15, "the rest": 2}, "shares_of_the_lowest_empty_state_percent": {"O 2p": 71, "Au 5d": 23, "the rest": 6}, "other_spins_edge_below_the_valence_band_top_eV": 0.18, "other_spins_edge_above_the_conduction_band_bottom_eV": 2.74, "top_and_bottom_have_opposite_spins": false}, "structure": {"cell": {"a": 7.816, "c": 5.411}, "sites": [["K", "8h", 0.2022, 0.4083, 0], ["Au", "2a", 0, 0, 0], ["O", "8h", 0.0784, 0.7588, 0]], "relaxed_in": "r²SCAN", "starting_structure": "a calculated one from the Alexandria database"}, "ground_state": {"method": "r²SCAN", "program": "our DFT code", "energy_above_hull_meV_per_atom": 57, "magnetic_order": "ferromagnetic"}, "notes_on_the_results": {"notes": ["The highest energy at which K 3p holds most of the states is −12.52 eV, and the next band begins 6.40 eV above that.", "The remaining notes are on the crystal's structure and ground state.", "In r²SCAN, a gap as narrow as this crystal's is often half the real one, or less."]}, "run_times": {"this_property": ["Our DFT code, r²SCAN single point with density of states (9 atoms, 7×7×7 k-mesh, 13×13×13 k-mesh for the density of states, spin-polarised): 57 s on 16 vCPUs (Intel Xeon)."]}}